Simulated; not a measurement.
{"film": "amorphous Ga₂O₃", "defect": "an oxygen vacancy", "method": "Plane-wave PAW DFT in VASP 6.6.1, with the potentials In_d, Ga_d_GW, Zn, O and H, at 450 eV, in a periodic amorphous cell of about 72 metal atoms, made self-consistent at the one k-point (¼, ¼, ¼). Each run begins with a rough one in PBEsol, which in a charged cell gives a BRMIX warning, as it starts from neutral atoms. Every run is a single point at a structure that r²SCAN relaxed in our DFT code, in a cell that a learned potential had quenched. A defect's structure is a minimum from a search about one site. It needn't be the lowest there, nor its charge the stable one. The cell has one defect for about 100 O, and a uniform background cancels any charge. Its O are matched to the perfect film's by the least movement, which also names any vacant site, and a distance from the defect is from the nearest of that site and its H. The O K edge is the absorption of X-rays by one O's 1s electron, in the dipole approximation, as the mean of three polarisations. The cell is made self-consistent, without spin, with a whole 1s electron or half of one taken from that O and from the cell, in the meta-GGA r²SCAN or LAK. With that density held, the empty levels are found at four special k-points. A line's energy is its level, plus the cost in total energy of the whole hole in the same functional, plus one constant for each method, which puts crystalline ZnO's highest peak at 537.6 eV, the median of seven published spectra, which span 1.1 eV. Lines are Gaussians, 1 eV wide at half height, and there are no vibrations or excitations of a second electron. Everything is for 528 to 548 eV. The edge is where the cross-section first reaches 0.25 Mb, the mean energy is weighted by it, and a peak is a maximum that stands out by 3% of the highest. An initial-state shift is the depth of r²SCAN's 1s level with no hole, less the mean in the perfect cell. For that, the levels of the half of the atoms that lie furthest from the defect are aligned with the perfect cell's. The O is the hydroxyl's, or at a vacancy the one within 4 Å whose level the vacancy changes most, up or down. It's compared with the O at the same site of the perfect film. A film's spectrum would be the mean over all its O. In, Ga and Zn count as bonded to O within 2.65, 2.35 and 2.5 Å, and to H within 2.45, 2.2 and 2.25, and H to O within 1.3.", "film's_making": "The film is modelled by 8 cubic, periodic and stoichiometric cells of 180 atoms, with no surface and no hydrogen of their own. A learned potential cooled each from a melt, at 10 K/ps from 1,900 to 700 K, at no pressure. r²SCAN relaxed the cells to zero pressure, though a cube keeps a shear stress of about 1 GPa, and aged them: it put a vacancy (neutral, and +2) or a proton at each O, or a hydride beside each metal atom, relaxed, undid that and relaxed again, and kept any form that was over 0.04 eV lower with no O–O or metal–metal bond. A wider search can still find lower ones. A sputtered or ALD film isn't made so, and its structure may differ.", "known_errors": "At three sites in r²SCAN with a whole hole, a 3×3×3 mesh in place of the four k-points changed the cross-section by 1% on average, and moved the edge and peaks by at most 0.1 eV, though a faint peak can come or go. No larger cell was tried, and no second code has repeated a spectrum.", "lab_check": "Six measured peaks of crystalline β-Ga₂O₃, In₂O₃ and Mg(OH)₂ were compared with our nearest ones. On the scale that we had fixed beforehand, from the highest peaks of ZnO and MgO, r²SCAN's with a whole hole were 1.0 eV off on average, or 30% of the peaks' spacing, which misses our bar of 15%. That matched different peaks of MgO, so after seeing the spectra we set the scale here on ZnO alone. On it the miss is 0.5 eV (15%) with a whole hole in either functional, which is no fresh test. Half a hole does as well on the oxides, but gives no separate first peak in the hydroxide. The heights weren't checked, and we found no measured spectrum of a film like these or of a defect.", "series": "O K edges: oxygen vacancies in amorphous Ga₂O₃", "cell": {"name": "cell 6, site 126", "atoms_with_no_defect": "Ga72 O108", "side_Å": 12.91, "film's_density_g/cm³": 5.26}, "charge": "0", "metals_about_the_vacant_site_in_the_perfect_film": "Ga3", "atoms_within_4_Å_of_the_defect_or_described_below,_by_their_numbers_in_this_cell,_xyz_in_Å": "the vacant site: 0.00 0.00 0.00; Ga 49: 0.16 -0.26 1.36; Ga 45: 1.05 1.16 -0.54; O 118: 0.81 -0.30 -2.00; Ga 52: -0.45 -1.56 -1.67; O 78: -1.79 -0.29 1.83; O 168: -2.17 -1.18 -1.09; O 133: 0.55 -2.03 1.91; O 122: 0.53 2.78 0.65; Ga 60: -2.93 -0.22 0.38; O 136: 0.70 0.94 2.74; O 124: 0.57 -2.86 -0.87; O 163: 0.80 2.20 -2.09; O 148: -2.82 1.48 -0.34; O 123: 3.02 1.11 -0.53; Ga 28: 0.01 2.68 2.43; Ga 30: 0.03 -3.56 0.87; Ga 22: 0.77 0.59 -3.63; O 103: -1.89 -3.38 0.79; O 76: -1.86 2.54 2.45", "O": "atom 118", "is": "the most changed O within 4 Å", "neighbours_(and_how_many_O_each_metal_has)": "Ga at 1.81 Å (4 O), Ga at 1.86 Å (5 O), Ga at 2.08 Å (4 O)", "from_the_defect_Å": 2.18, "in_the_perfect_film": "Ga at 1.81 Å (4 O), Ga at 1.86 Å (5 O), Ga at 2.15 Å (5 O)", "moved_from_there_Å": 0.29, "initial-state_shift_in_r²SCAN_eV": -0.13, "of_which_the_change_from_the_perfect_film_eV": 0.43, "absorption_in_the_perfect_film": {"cross-section_in_Mb_at_every_0.5_eV_from_528_eV": {"r²SCAN, whole hole": "0.00 0.00 0.00 0.00 0.00 0.00 0.02 0.06 0.15 0.28 0.52 0.89 1.13 1.03 0.86 0.67 0.50 0.47 0.59 0.78 0.93 0.92 0.77 0.77 0.84 0.79 0.68 0.59 0.46 0.36 0.35 0.36 0.37 0.34 0.33 0.36 0.39 0.39 0.36 0.33 0.32", "r²SCAN, half a hole": "0.00 0.00 0.00 0.00 0.00 0.01 0.03 0.08 0.14 0.23 0.43 0.72 0.95 1.03 1.00 0.79 0.58 0.55 0.65 0.82 0.97 0.95 0.89 0.95 1.03 1.03 0.97 0.81 0.62 0.52 0.49 0.48 0.44 0.41 0.43 0.45 0.46 0.43 0.39 0.36 0.35", "LAK, whole hole": "0.00 0.00 0.00 0.00 0.00 0.00 0.02 0.07 0.16 0.30 0.53 0.88 1.08 0.97 0.81 0.63 0.47 0.48 0.60 0.75 0.88 0.86 0.75 0.78 0.83 0.74 0.63 0.56 0.45 0.37 0.35 0.36 0.36 0.33 0.33 0.35 0.37 0.37 0.34 0.32 0.31"}, "peaks_in_eV_(and_Mb)": {"r²SCAN, whole hole": "534.0 (1.13), 538.2 (0.96), 540.0 (0.84), 546.3 (0.39)", "r²SCAN, half a hole": "534.6 (1.04), 538.1 (0.98), 540.2 (1.04), 545.9 (0.46)", "LAK, whole hole": "534.0 (1.08), 538.2 (0.89), 539.9 (0.83), 546.3 (0.38)"}, "edge_eV": {"r²SCAN, whole hole": 532.4, "r²SCAN, half a hole": 532.55, "LAK, whole hole": 532.35}, "mean_energy_eV": {"r²SCAN, whole hole": 538.88, "r²SCAN, half a hole": 539.27, "LAK, whole hole": 538.87}}, "absorption_with_the_defect": {"cross-section_in_Mb_at_every_0.5_eV_from_528_eV": {"r²SCAN, whole hole": "0.00 0.00 0.00 0.00 0.00 0.00 0.01 0.08 0.26 0.44 0.52 0.66 0.87 0.88 0.87 0.88 0.78 0.69 0.70 0.75 0.80 0.87 0.85 0.74 0.67 0.64 0.58 0.55 0.53 0.42 0.35 0.32 0.32 0.34 0.37 0.39 0.38 0.36 0.35 0.34 0.34", "r²SCAN, half a hole": "0.00 0.00 0.00 0.00 0.00 0.01 0.04 0.12 0.24 0.36 0.49 0.63 0.74 0.81 0.91 0.92 0.83 0.77 0.80 0.85 0.93 1.03 1.02 0.92 0.87 0.82 0.77 0.76 0.67 0.54 0.45 0.41 0.41 0.44 0.48 0.47 0.44 0.42 0.39 0.38 0.37", "LAK, whole hole": "0.00 0.00 0.00 0.00 0.00 0.00 0.02 0.10 0.28 0.44 0.51 0.65 0.82 0.83 0.86 0.86 0.75 0.67 0.67 0.71 0.76 0.82 0.81 0.72 0.66 0.62 0.56 0.53 0.51 0.42 0.34 0.31 0.31 0.34 0.36 0.38 0.37 0.35 0.34 0.34 0.34"}, "peaks_in_eV_(and_Mb)": {"r²SCAN, whole hole": "534.2 (0.90), 535.3 (0.89), 538.7 (0.88), 545.6 (0.39)", "r²SCAN, half a hole": "535.2 (0.93), 538.7 (1.04), 545.2 (0.48)", "LAK, whole hole": "535.2 (0.88), 538.7 (0.83), 545.6 (0.38)"}, "edge_eV": {"r²SCAN, whole hole": 531.99, "r²SCAN, half a hole": 532.04, "LAK, whole hole": 531.92}, "mean_energy_eV": {"r²SCAN, whole hole": 538.82, "r²SCAN, half a hole": 539.18, "LAK, whole hole": 538.81}}, "change_from_the_perfect_film_eV": {"edge": {"r²SCAN, whole hole": -0.41, "r²SCAN, half a hole": -0.52, "LAK, whole hole": -0.42}, "mean energy": {"r²SCAN, whole hole": -0.06, "r²SCAN, half a hole": -0.09, "LAK, whole hole": -0.06}}, "run_times": ["r²SCAN ground state, with core levels and field gradients, in VASP, 2 runs (179 to 180 atoms): 647 to 824 s each on 16 vCPUs (AMD EPYC, Intel Xeon).", "r²SCAN single point with a core hole, and its absorption at that density, in VASP, 2 runs (179 to 180 atoms): 1,642 to 2,417 s each on 16 vCPUs (AMD EPYC).", "r²SCAN single point with half a core hole, and its absorption at that density, in VASP, 2 runs (179 to 180 atoms): 1,420 to 2,959 s each on 16 vCPUs (AMD EPYC, Intel Xeon).", "LAK single point with a core hole, and its absorption at that density, in VASP, 2 runs (179 to 180 atoms): 2,191 to 2,680 s each on 16 vCPUs (AMD EPYC, Intel Xeon).", "LAK ground state, with core levels and field gradients, in VASP, 2 runs (179 to 180 atoms): 567 to 1,154 s each on 16 vCPUs (AMD EPYC, Intel Xeon)."]}